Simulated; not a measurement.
{"formula": "CsCdF3", "space_group": "Pm-3m", "property": "Seebeck coefficient against doping and temperature", "of": {"carriers": "holes"}, "method": {"name": "Boltzmann equation at a constant relaxation time, on HSE06's bands with spin–orbit coupling, as our own script fitted them to its levels and r²SCAN's", "program": "The DFT code and BoltzTraP2 26.3.1", "known_error": "In our only tests with gaps over 1 eV in r²SCAN, on three oxides and TiCoSb, whose gaps reach 2.2 eV, it fell short of all 14 measured coefficients, typically by a third."}, "notes": ["BoltzTraP2 interpolated the bands from 153 k-points that symmetry leaves distinct, and misses further points near the edges by about 1 meV.", "Each mass is that of one parabolic band with as many holes and the same conductivity or Seebeck coefficient.", "While one sign of carrier conducts, the coefficient depends on how the relaxation time changes with energy, and not on its length. The second set of values has scattering in proportion to the density of states, which in doped crystals missed measurements by more, nearly always falling short, and sometimes had the wrong sign.", "Doping only moves the Fermi level in the static crystal's bands, which is crude at 10²¹ per cm³. Phonon drag and polarons are left out, and whether the crystal can be so doped or so heated isn't calculated.", "The remaining notes are on the crystal's structure and ground state.", "The gap of a halide in r²SCAN is typically 25 to 35% too narrow, by our tests."], "caution": "Some of these results are doubtful; see the notes after them.", "values": {"net_doping_per_cm3": [1e+18, 1e+19, 1e+20, 1e+21], "seebeck_coefficient_microvolt_per_K": {"300 K": [696, 497, 299, 105], "600 K": [752, 554, 356, 158], "900 K": [784, 586, 387, 188]}, "seebeck_coefficient_with_scattering_by_density_of_states_microvolt_per_K": {"300 K": [694, 495, 297, 106], "600 K": [753, 555, 356, 159], "900 K": [785, 586, 388, 189]}, "conductivity_over_relaxation_time_1e18_per_ohm_m_s": {"300 K": [0.027, 0.27, 2.6, 26], "600 K": [0.025, 0.25, 2.5, 25], "900 K": [0.025, 0.25, 2.5, 24]}, "fermi_level_below_the_valence_band_top_eV": {"300 K": [-0.16, -0.1, -0.04, 0.05], "600 K": [-0.35, -0.23, -0.11, 0.04], "900 K": [-0.56, -0.38, -0.2, 0.01]}, "conductivity_mass_in_electron_masses": {"300 K": [1.1, 1.1, 1.1, 1.1], "600 K": [1.1, 1.1, 1.1, 1.1], "900 K": [1.1, 1.1, 1.1, 1.2]}, "seebeck_mass_in_electron_masses": {"300 K": [4.8, 4.8, 4.7, 3.8], "600 K": [3.7, 3.7, 3.7, 3.3], "900 K": [3.2, 3.2, 3.1, 2.9]}, "highest_power_factor_over_relaxation_time_1e10_W_per_m_K2_s": {"300 K": 34, "600 K": 62, "900 K": 86}, "doping_at_that_power_factor_per_cm3": {"300 K": 4e+20, "600 K": 8e+20, "900 K": 1e+21}, "seebeck_coefficient_at_that_power_factor_microvolt_per_K": {"300 K": 171, "600 K": 174, "900 K": 188}, "gap_of_these_bands_eV": 5.41}, "structure": {"cell": {"a": 4.476}, "sites": [["Cs", "1a", 0, 0, 0], ["Cd", "1b", 0.5, 0.5, 0.5], ["F", "3c", 0, 0.5, 0.5]], "relaxed_in": "r²SCAN", "starting_structure": "a calculated one from the Materials Project"}, "ground_state": {"method": "r²SCAN", "program": "dft", "energy_above_hull_meV_per_atom": 0, "magnetic_order": "none"}, "notes_on_the_results": {"notes": ["The bands are r²SCAN's, corrected by a fit to HSE06's own levels at 56 k-points. Near the edges the fit misses a point that is left out of it by about 1 meV, on average.", "The bands have a gap of 5.41 eV, against a gap of 4.14 eV in r²SCAN with spin–orbit coupling.", "Within 0.3 eV of their top, the valence bands have maxima at R (one valley, shared by 2 bands). Valleys with a barrier of under 15 meV between them count as one.", "The highest power factor is sought among the dopings of 10¹⁷ to 10²¹ per cm³ that give the coefficient the carriers' own sign, and leave the Fermi level within 0.5 eV of the gap. At 900 K it is still rising at one of those limits."]}, "run_times": {"this_property": ["r²SCAN+SOC single point with band energies, 3 runs (5 atoms, 5×5×5 k-mesh): from 8 s (bands at 8 k-points) to 24 s (bands at 77 k-points) on 4 vCPUs, summing to 46 s.", "r²SCAN+SOC single point with band energies (5 atoms, 5×5×5 k-mesh, bands at 88 k-points): 8 s on 16 vCPUs (AMD EPYC).", "Gaussian-process model of a hybrid's correction to the bands, 3 runs: 2 s each on 4 vCPUs (AMD EPYC), summing to 6 s.", "HSE06+SOC single point with band energies, 2 runs (5 atoms, 54 k-points, light settings): 17 s (bands at 20 k-points) and 19 s (bands at 28 k-points) on 16 vCPUs (AMD EPYC).", "BoltzTraP2, band interpolation and Boltzmann transport (5 atoms, 5 bands, 153 irreducible k-points): 6 s on 4 vCPUs (AMD EPYC).", "BoltzTraP2, band interpolation and search for valleys (5 atoms, 5 bands, 153 irreducible k-points): 3 s on 4 vCPUs (AMD EPYC).", "Together these used 16 vCPU-minutes."]}}